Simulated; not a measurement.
{"step": "cyclo[CH(SiH)CHCHCHCH]* → (Cp)* + SiH*", "abbreviations": {"Cp": "cyclopentadienyl, C5H5"}, "face": "TaSi₂(10-12)", "about": "Part of a network of reactions for the thermal atomic layer deposition of TaSi2 on itself. The slab was cut from the crystal at rev-vdW-DF2's lattice (a = 4.800, c = 6.586 Å), and is 7.6 Å thick, with its lowest 52% of atoms held and Si outermost. In rev-vdW-DF2 it had the lowest surface energy of 24 endings of 6 low-index faces that aren't polar, each in its smallest cell, at chemical potentials midway between those of the film's equilibria with its two neighbouring solids. In rev-vdW-DF2's tests of this slab with Cl, CO and an adatom, a finer k-mesh than the energies' moved an energy of adsorption by up to 0.009 eV (0.6%), a wider cell (where the site was the same) by 0.01 eV (0.7%), and more held layers by 0.06 eV (3.8%), where the percentages are of those energies' mean size.", "method": "Plane-wave PAW DFT in our DFT code. rev-vdW-DF2 made the structures and vibrations, from starts that learned potentials proposed, and r²SCAN+rVV10, optB88-vdW and RPBE are single points on those structures. optB88-vdW is close kin to rev-vdW-DF2, so their agreement shows little, and RPBE has no dispersion, so it binds large fragments too weakly. A star marks what is adsorbed. Each fragment is alone in its cell on a clean face, where a film that grows is crowded and rough. Energies are electronic, with no zero-point energy unless they say so. The slab is Ta27Si60, with its lowest 45 atoms held, in a cell of 1.53 nm² by 25 Å, with a dipole correction. Its k-mesh is 2×2 shifted for structures and 3×3 shifted for energies, which are extrapolated from a Gaussian smearing of 0.2 eV. Each energy had a search for lower electronic states. rev-vdW-DF2's also tested for a magnet, and the other methods have spin only where it found one. Wavenumbers are with the slab held still, so by the reduced mass the stretch of a bond to one of its atoms is too low, by up to about half where that atom is much the lighter. Reactants and products are each at their lowest found, and apart, from runs that aren't among those timed here. Atoms count as bonded within 1.22 times the sum of their covalent radii plus 0.1 Å, and hollows of different stacking aren't told apart.", "search": "The learned potential PET-MAD began 18 scans and 40 guesses with the bonds half made, and refined the lowest, which it also tried at 24 other places. Another learned potential climbed from 32 copies of the lowest tops. DFT tried 1 of the lowest paths, and a lower one may exist. Moves between sites and conformers are taken to be faster than the step. One calculator jumped between all these structures, which is the likely cause of any warning on its trajectory's energy.", "known_errors": ["Against 15 barriers of small molecules on Ru, Rh, Ir and NiAl, derived from measurements (three are those of functionals that match molecular beams, one of them RPBE), the mean absolute error was 0.41 eV (46% of the mean size) in rev-vdW-DF2, 0.50 (55%) in r²SCAN+rVV10, 0.35 (39%) in optB88-vdW and 0.16 (18%) in RPBE. On average rev-vdW-DF2 put the 7 from the gas 0.56 eV (77%) too low, the 5 splittings on the surface 0.29 eV (31%) too low and the 3 recombinations 0.28 eV (22%) too high. In rev-vdW-DF2, 29 differences between them of over 0.2 eV (0.87 on average) were 58% off, and 86% had the right sign. So rev-vdW-DF2 missed our pass mark (0.2 eV and 25%, with differences under 50% off and 85% right in sign). RPBE met it. Trends between faces are barely tested. No measured case had a halogen, a precursor or a large ligand, or was on Mo or a silicide.", "A random 162 steps were searched again on PET-MAD alone, about three times as hard and from another seed. In rev-vdW-DF2 its top was over 0.1 eV lower (about 14% of a typical barrier) in 24, and that much higher in 11. Only 10 of the lower ones were converged saddles that lead to the products, and those were at most 0.5 eV lower.", "As a test of the program alone, VASP made r²SCAN+rVV10 single points on the same structures for 1099 steps of smaller fragments without spin. Its barriers differed from our DFT code's by a mean 0.004 eV (0.6% of their mean size), and by at most 0.03."], "outcome": "The top is a saddle that was converged on DFT's forces, with a negative curvature along its mode. DFT relaxations from its two sides gave the structures before and after it. Those could stop at 0.05 eV/Å, so either may be a shelf and no true minimum.", "top_above_the_reactants_eV": {"rev-vdW-DF2": 0.69, "r²SCAN+rVV10": 0.7, "optB88-vdW": 0.62, "RPBE": 0.54, "range": "0.16 eV, 25% of their mean size (0.08 eV without RPBE)"}, "reaction_energy_eV": {"rev-vdW-DF2": 0.11, "r²SCAN+rVV10": 0.0, "optB88-vdW": 0.09, "RPBE": -0.02, "range": "0.13 eV, of values near zero (0.11 eV without RPBE)", "signs": "too near zero to tell"}, "rates": {"about": "By transition-state theory, at kT/h over the highest in free energy of the top and the two sides, with no tunnelling, diffusion or count of equivalent paths. Where two fragments meet, a constant is per site, and is to be multiplied by both coverages. The adsorbate's atoms vibrate harmonically on a rigid slab, with imaginary modes and those under 50 cm⁻¹ raised to that, which understates the entropy of what is loosely bound.", "°C": [200, 300, 400], "forward": {"rev-vdW-DF2_zero_point_change_to_the_top_eV": -0.01, "rev-vdW-DF2_prefactor_over_the_top_at_300_°C_per_s": "1.7e+14", "log10_rate_constant_per_s": {"rev-vdW-DF2": [6.9, 8.3, 9.2], "r²SCAN+rVV10": [6.8, 8.2, 9.2], "optB88-vdW": [7.6, 8.8, 9.7], "RPBE": [8.4, 9.5, 10.3], "range": [1.6, 1.3, 1.1], "range_without_RPBE": [0.8, 0.6, 0.5]}}, "backward": {"rev-vdW-DF2_zero_point_change_to_the_top_eV": 0.0, "rev-vdW-DF2_prefactor_over_the_top_at_300_°C_per_s": "9.6e+12", "log10_rate_constant_per_s": {"rev-vdW-DF2": [6.9, 8.0, 8.7], "r²SCAN+rVV10": [5.6, 6.9, 7.8], "optB88-vdW": [7.3, 8.3, 9.0], "RPBE": [7.0, 8.1, 8.8], "range": [1.7, 1.4, 1.2], "range_without_RPBE": [1.7, 1.4, 1.2]}}}, "in_rev-vdW-DF2": {"apart": {"cyclo[CH(SiH)CHCHCHCH]*": "Si to 2 Si and 2 Ta; H to 1 Ta; C to 1 Si (×2)", "(Cp)*": "C to 1 Ta (×2); C to 1 Si", "SiH*": "Si to 2 Si and 2 Ta"}, "along_the_path": {"before": {"eV_against_the_top_on_the_structures_mesh": -0.46, "parting_Si1–C3_Å": 1.96, "bonded": "Si to 3 Si and 2 Ta; C to 1 Si (×2)"}, "top": {"eV_against_the_top_on_the_structures_mesh": 0.0, "parting_Si1–C3_Å": 2.67, "bonded": "Si to 3 Si and 2 Ta; C to 1 Si"}, "after": {"eV_against_the_top_on_the_structures_mesh": -0.04, "parting_Si1–C3_Å": 3.23, "bonded": "Si to 2 Si and 2 Ta; C to 1 Si"}}, "at_the_top": {"bonds_to_the_slab_Å": {"Si1–Si(s)": [2.57, 2.62, 2.9], "Si1–Ta(s)": [2.61, 2.67], "C11–Si(s)": [2.0]}, "own_bonds_Å": {"Si1–H2": 1.5, "C3–C5": 1.38, "C5–C7": 1.44, "C7–C9": 1.37, "C3–C11": 1.48, "C9–C11": 1.48}, "bader_charge_e": -0.64, "bader_charges_e": {"Si1": 0.49, "C3": -0.12, "C5": -0.03, "C7": -0.03, "C9": -0.06, "C11": -0.53}, "work_function_eV": {"clean": 4.94, "with_it": 4.53}, "d_band_centre_of_the_bonded_atoms_when_clean_eV": 0.59, "largest_move_of_a_slab_atom_Å": 0.11, "wavenumbers_cm-1": "85i 55 76 94 132 202 212 260 277 543 553 626 653 735 759 803 806 876 890 909 955 977 1039 1065 1098 1204 1272 1371 1400 1502 2070 2972 3105 3115 3125 3132", "structure_Å": "Si1 0.00 0.00 0.47; H2 0.12 0.81 1.73; C3 -0.60 -1.78 2.36; H4 0.47 -1.68 2.52; C5 -1.61 -1.03 2.94; H6 -1.47 -0.11 3.51; C7 -2.88 -1.64 2.67; H8 -3.84 -1.26 3.00; C9 -2.67 -2.78 1.93; H10 -3.42 -3.48 1.59; C11 -1.23 -2.91 1.64; H12 -0.77 -3.90 1.81; Ta(s) -1.63 -0.33 -1.54; Ta(s) 1.42 -1.52 -1.21; Si(s) -0.79 2.15 -0.70; Si(s) -0.95 -2.62 -0.32; Si(s) 2.27 0.93 -0.46"}}, "run_times": ["a search for a fragment's poses with the learned potential PET-MAD (99 atoms): 685 s on 16 vCPUs (AMD EPYC).", "a search for a step's saddles with the learned potential PET-MAD (99 atoms): 685 s on 16 vCPUs (AMD EPYC).", "rev-vdW-DF2 search for a saddle and its ends in our DFT code, with the learned potential PET-MAD choosing the steps (99 atoms): 557 s on 16 vCPUs (AMD EPYC).", "rev-vdW-DF2 relaxation of a slab in our DFT code (87 atoms): 36 s on 16 vCPUs (AMD EPYC).", "rev-vdW-DF2 single point on a slab in our DFT code, with a search for lower electronic states, 3 runs (87 to 99 atoms): 24 to 632 s each on 16 vCPUs (AMD EPYC, Intel Xeon).", "r²SCAN+rVV10 single point on a slab in our DFT code, with a search for lower electronic states, 2 runs (87 to 99 atoms): 135 to 201 s each on 16 vCPUs (AMD EPYC).", "optB88-vdW single point on a slab in our DFT code, with a search for lower electronic states, 2 runs (87 to 99 atoms): 43 to 74 s each on 16 vCPUs (AMD EPYC).", "RPBE single point on a slab in our DFT code, with a search for lower electronic states, 2 runs (87 to 99 atoms): 48 to 113 s each on 16 vCPUs (AMD EPYC, Intel Xeon).", "searches for saddles and their ends with a learned potential, and not DFT (99 atoms): 25 s on one shared H100.", "rev-vdW-DF2 force constants of an adsorbate by finite differences in our DFT code, 2 runs (99 atoms): 809 to 1,244 s each on 16 vCPUs (AMD EPYC)."]}